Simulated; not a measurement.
{"step": "Al(CH3)2Cl* → Al(CH3)2* + Cl*", "covered_by": "F*, 24 in the cell, or 17.5 a nm²", "face": "γ-TiAl(110)", "about": "Part of a network of reactions for the thermal atomic layer deposition of TiAl on itself. The slab was cut from the crystal at rev-vdW-DF2's lattice (a = 2.808, c = 4.064 Å), and is 8.4 Å thick, with its lowest 57% of atoms held and Al outermost. Its indices are those of the usual four-atom cell, whose a is √2 times that one. In rev-vdW-DF2 it had the lowest surface energy, by only 1 to 3%, of 8 endings of 5 low-index faces that aren't polar, each in its smallest cell, at chemical potentials midway between those of the film's equilibria with its two neighbouring solids. In rev-vdW-DF2's tests of this slab with Cl, CO and an adatom, a finer k-mesh than the energies' moved an energy of adsorption by up to 0.02 eV (1.3%), a wider cell (where the site was the same) by 0.02 eV (1.4%), and more held layers by 0.09 eV (6.0%), where the percentages are of those energies' mean size. The film is taken to be this form of the crystal, though it may grow in another, or be amorphous. The clean slab has no moment in rev-vdW-DF2, but r²SCAN+rVV10 has a magnetic state that is 5 meV an atom lower, which isn't used.", "method": "Plane-wave PAW DFT in our DFT code. rev-vdW-DF2 made the structures and vibrations, from starts that learned potentials proposed, and r²SCAN+rVV10, optB88-vdW and RPBE are single points on those structures. optB88-vdW is close kin to rev-vdW-DF2, so their agreement shows little. RPBE has no dispersion, so it binds large fragments too weakly, to the slab and to each other. A star marks what is adsorbed. Energies are electronic, with no zero-point energy unless they say so. PET-MAD ran with D3 dispersion. The slab is Al48Ti36, with its lowest 48 atoms held, in a cell of 1.37 nm² by 27.5 Å, with a dipole correction. Its k-mesh is 2×2 shifted for structures and 3×3 for energies, which are extrapolated from a Gaussian smearing of 0.2 eV. Each energy had a search for lower electronic states. rev-vdW-DF2's also tested for a magnet, and the other methods have spin only where it found one. In a bond or a structure the slab's atoms are marked (s) and the layer's (l), and z is from the slab's highest atom under the layer alone. Atoms count as bonded within 1.22 times the sum of their covalent radii plus 0.1 Å, and hollows of different stacking aren't told apart. Wavenumbers are with the slab held still, so by the reduced mass the stretch of a bond to one of its atoms is too low, by up to about half where that atom is much the lighter. The layer is held still too, so the stretch of a heavy atom's bond to one of its light atoms can be several times too low. The layer's copies are spectators, and whatever the equation names is added to them. Every structure has that same count, which stay whole on the slab but are arranged anew, and its energy is taken against the layer alone, as its own search arranged it, which needn't be the lowest way. What is added can squeeze the spectators into the rest of a small cell, which can cost more than on a wide face at this coverage. Only a metal atom that is added, bare or in a complex, may bond to spectators, and not if one of its ligands is their like. Any other bond to one counts as another species, and so as another step. Whether such a layer would form, or last at a process's temperature, isn't tested here. Each reactant and product is at its lowest found, in a cell of its own with the whole layer. But Al(CH3)2Cl* was sought by landing the free molecule, so a lower form may lie behind a barrier. A path may pass through such a form, and the values still count from the given one.", "the_layer_alone_in_rev-vdW-DF2": {"copies_by_their_bonds": {"F to 2 Al": 16, "F to 1 Al and 2 Ti": 8}, "copies_under_a_slab_atom": 2, "it_rebuilds_the_face": "It moves atoms of the slab by up to about 1.3 Å."}, "search": "The learned potential PET-MAD began 18 scans and 40 guesses with the bonds half made, tried tops in 64 further arrangements of the spectators, and refined the lowest.", "known_errors": ["Against 15 barriers of small molecules on Ru, Rh, Ir and NiAl, derived from measurements (three are those of functionals that match molecular beams, one of them RPBE), the mean absolute error was 0.41 eV (46% of the mean size) in rev-vdW-DF2, 0.50 (55%) in r²SCAN+rVV10, 0.35 (39%) in optB88-vdW and 0.16 (18%) in RPBE. On average rev-vdW-DF2 put the 7 from the gas 0.56 eV (77%) too low, the 5 splittings on the surface 0.29 eV (31%) too low and the 3 recombinations 0.28 eV (22%) too high. In rev-vdW-DF2, 29 differences between them of over 0.2 eV (0.87 on average) were 58% off, and 86% had the right sign. So rev-vdW-DF2 missed our pass mark (0.2 eV and 25%, with differences under 50% off and 85% right in sign). RPBE met it. Trends between faces are barely tested. No measured case had a halogen, a precursor or a large ligand, or was on Mo or a silicide.", "In all 26 whole reactions that were checked against tabulated enthalpies (of metal halides, carbonyls and RuO₄), all four methods put the way from the gaseous precursor to the film too far uphill, by a mean 1.6 to 1.9 eV a molecule (47% to 57% of the mean size). Their spread doesn't show this error, and how it's shared among the steps is unknown.", "That check is of clean faces. Among spectators only two values were checked, water's binding among O on Ru and CO's barrier to burning among O on Rh (with 0.44 of a layer, against the measured 0.5), and the mean absolute error was 0.18 eV (20% of the mean size) in rev-vdW-DF2, 0.33 (37%) in r²SCAN+rVV10, 0.18 (21%) in optB88-vdW and 0.27 (30%) in RPBE. These are too few for a pass.", "A lower arrangement may exist. A fragment that is no step's reactant has seldom had such a start.", "Of 161 random states and tops on covered faces, a search twice as long from another seed found one lower by over 0.1 eV for 29 (18%), by 1.12 eV at most, and only a higher one for 25. It found one for 1 of the 2 that had none.", "In 14 random cases with no spin in the narrower cells, VASP's r²SCAN+rVV10 gave the saddles' heights over their two ends within 0.008 eV of this program's on average (1.0% of their mean size), and 0.04 eV at worst."], "outcome": "Its barrier is unknown, which doesn't show that the step is slow. At the top that was found, a spectator had reacted or been pushed off, or an atom of the slab had left its site. That may mean that the layer leaves it no room or reacts with it, or only that the search failed.", "notes": ["Al(CH3)2Cl* is bound differently on the clean face (Al to 4 Al and 1 Ti; C to 1 Al; Cl to 1 Al), so the two faces' values are of unlike states."], "doubts": ["Some of these results are doubtful; see the notes after them."], "notes_on_the_results": {"doubts": ["Al(CH3)2Cl*, with the layer, moves an atom of the slab by about 1.5 Å, so it doesn't simply lie on the face as that was cut.", "Al(CH3)2*, with the layer, moves an atom of the slab by about 1.5 Å, so it doesn't simply lie on the face as that was cut."]}, "run_times": ["a search for a fragment's layers with the learned potential PET-MAD (116 atoms): 7,707 s on 16 vCPUs (AMD EPYC).", "anneals by molecular dynamics, and relaxations with a learned potential, and not DFT (108 atoms): 77 s on one shared H100.", "relaxations with a learned potential, and not DFT (108 atoms): 2 s on one shared H100.", "rev-vdW-DF2 relaxation of a slab in our DFT code, 4 runs (108 atoms): 86 to 126 s each on 16 vCPUs (AMD EPYC).", "rev-vdW-DF2 single point on a slab in our DFT code, with a search for lower electronic states, 4 runs (108 to 118 atoms): 22 to 1,550 s each on 16 vCPUs (AMD EPYC, Intel Xeon).", "a search for a fragment's poses with the learned potential PET-MAD (94 atoms): 450 s on 16 vCPUs (AMD EPYC).", "a search for a step's saddles with the learned potential PET-MAD, 2 runs (94 to 118 atoms): 926 to 2,744 s each on 16 vCPUs (AMD EPYC, Intel Xeon).", "a search for a fragment's poses among spectators with the learned potential PET-MAD (118 atoms): 2,080 s on 16 vCPUs (AMD EPYC).", "rev-vdW-DF2 search for a saddle and its ends in our DFT code, with the learned potential PET-MAD choosing the steps (118 atoms): 1,636 s on 16 vCPUs (AMD EPYC).", "r²SCAN+rVV10 single point on a slab in our DFT code, with a search for lower electronic states, 2 runs (108 to 118 atoms): 397 to 893 s each on 16 vCPUs (Intel Xeon).", "optB88-vdW single point on a slab in our DFT code, with a search for lower electronic states, 2 runs (108 to 118 atoms): 52 to 77 s each on 16 vCPUs (AMD EPYC, Intel Xeon).", "RPBE single point on a slab in our DFT code, with a search for lower electronic states, 2 runs (108 to 118 atoms): 73 to 80 s each on 16 vCPUs (Intel Xeon).", "rev-vdW-DF2 force constants of an adsorbate by finite differences in our DFT code, 2 runs (118 atoms): 765 to 1,398 s each on 16 vCPUs (Intel Xeon)."]}